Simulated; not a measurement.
{"property": "core-level binding energies and their shifts (XPS)", "surface": "Ru(0001), with a quarter layer of O in hcp hollows (2×2)", "species": "SiI4 (silicon tetraiodide), after a reaction on the surface. It is split into ISi (bonded to the surface's O and Ru) and 3 × I (bonded to the surface's Ru). Within the adsorbate 3 I–Si bonds opened. Within the slab 3 Ru–O bonds opened and 1 Ru–O bond formed.", "structure_from": "r²SCAN+rVV10 in our DFT code relaxed it, after a search with a learned potential. That search was for the whole adsorbate and met this product on the way, so other products may lie lower, and the barrier to it wasn't calculated. In that functional it lies at -6.03 eV from the clean slab and the free adsorbate.", "series": ["Core levels of the products of the adsorption of the compounds SiX4 on Ru(0001), with a quarter layer of O in hcp hollows (2×2), changing the ligands", "Core levels of the products of the adsorption of the compounds MI4 on Ru(0001), with a quarter layer of O in hcp hollows (2×2), changing the central atom M", "Core levels of the products of the adsorption of SiI4 on the metals, nitrides and oxides that meet in selective deposition, changing the surface", "Core levels of the products of the adsorption of SiI4 on Ru(0001), changing how the surface is ended"], "slab": "The slab was cut from the bulk crystal, with 4 atomic layers. The lowest 2 are held at the bulk's places. Here its cell has 64 Ru, 4 O, Si and 4 I in all, on 1.01 nm², which makes 0.99 of the added species per nm².", "definition": "A binding energy is the energy that takes one electron out of that atom's core shell, with the other electrons relaxed and the nuclei held, as in the main line of an X-ray photoelectron spectrum (XPS). It counts from the Fermi level. For a shift from a gas, the clean face's work function is added. A shift is this line less the other, so that a positive one is a higher binding energy. Its initial-state part is the change in the depth of the shell's Kohn–Sham level without a hole, and its final-state part is the rest, which is negative where the hole is better screened. Satellites, multiplets and vibrations are left out.", "method": "Plane-wave PAW DFT in VASP 6.6.1, in r²SCAN, RPBE and PBEsol, all on that one structure, with a cutoff of 450 eV, real-space projectors, Gaussian smearing of 0.15 eV, a shifted 3×3 mesh, and the Coulomb kernel cut off across the vacuum. The PAW files are Ru, O, Si_GW and I. Each energy is the difference of two self-consistent total energies, with and without the hole (ΔSCF). The hole is spherical and has no spin, and the rest of the core is frozen. The runs have no spin. The electron goes to the Fermi level. Our own classical correction, for a charge and its mirror image with the calculated dipole, takes out the repulsion of the hole's periodic images. Charges are Bader's, from critic2, and count the hole's own. They're only a rough guide to a shift, since a hole makes its atom's basin swell, and the border between two atoms of one element moves easily. So a species' gain of Bader electrons overstates what the hole draws from the slab, most of all where its atom is bonded to the surface. A bond here is a distance within about 0.4 Å of the sum of two covalent radii.", "scale": "The calculation gives only differences, so each functional is made to match one measured line of each element, which no shift depends on: Si 2p3/2 at 107.1 eV in SiH4 gas (our estimate from the 107.3 eV that Ozaki et al., 2016 give for Si 2p, which we take for the doublet's centre); I 3d5/2 at 627.56 eV in HI gas (as given by Beach, 1985); Ru 3d5/2 at 280 eV from the Fermi level in ruthenium (as given by the X-Ray Data Booklet); O 1s at 539.9 eV in H2O gas (as given by Ozaki et al., 2016).", "known_errors": "Our lab check was on faces of metals, clean and with atoms or small molecules. r²SCAN missed 19 measured shifts of the substrate's own top atoms by 0.07 eV on average, or 20% of their mean size (RPBE by 0.06 eV and PBEsol by 0.06 eV), and by 0.1 at most, and had the right sign in 15 of the 15 of 0.2 eV or more. It missed 34 binding energies by 0.20 eV on average, or 0.05% (RPBE by 0.26 eV and PBEsol by 0.27 eV), and by 0.7 at most. In a change of those from one species or surface to another it missed by 0.29 eV, or 23% of the changes' mean size. That met our own marks. It had no case like this one, with such a species on this sort of substrate, so these values' errors may be larger. On the molecules by which we chose the PAW files, r²SCAN's shifts differed on average from those of all-electron PySCF, whose whole core relaxes, by 0.18 eV for Si (7%; 6 molecules; 0.11 eV in the final-state part alone), 0.05 eV for I (1%; 3 molecules; 0.32 eV in the final-state part alone), 0.34 eV for Ru (5%; 3 molecules; 0.07 eV in the final-state part alone) and 0.03 eV for O (2%; 8 molecules; 0.05 eV in the final-state part alone). In tests on Al, Cu or Ru, a line moved by 0.02 eV on average and 0.07 at most with the holes twice as far apart, at the same coverage (6 holes, in PBEsol); by 0.01 eV on average and 0.02 at most with a finer k-mesh (6 holes, in PBEsol); by 0.04 eV on average and 0.14 at most with a cutoff of 600 eV and exact projectors (6 holes, in r²SCAN). At the top of a tall species the holes' distance moved one by 0.11 eV. No thicker slab of a metal was tested. No shift of a surface species from a free molecule was checked against measurements, and such a one also has the error of the face's vacuum level. The lines are for this coverage, and include the field of the species in the other cells. In three PBEsol tests outside metals, a quarter of the coverage moved a line by 0.14 to 0.37 eV, or 14 to 27% of the species' change to the vacuum level. A line also depends on its structure: bonds 0.02 Å shorter moved one molecule's Hf 4f by 0.22 eV.", "substrate": {"about": "Its own lines are of a hole in a supercell of 96 atoms of the bulk crystal, at the slab's calculated lattice. The scales' crystals have lattices of their own, so even a pure metal's line can differ a little from the one that sets its scale.", "binding_energy_eV": {"Ru 3d5/2": {"r²SCAN": 279.99, "RPBE": 280.0, "PBEsol": 279.99}}, "clean_face's_work_function_eV": {"r²SCAN": 5.21, "RPBE": 5.02, "PBEsol": 5.3}, "work_function_with_the_species_in_r²SCAN_eV": 4.86}, "lines": [{"line": "Si 2p3/2", "atom": "Si1", "which_is": "Si in ISi, bonded to I, and to O and Ru of the surface", "atoms_like_it_with_itself": 1, "bond_lengths_ang": {"I": [2.48], "surface O": [1.6], "surface Ru": [2.31]}, "height_over_the_clean_face's_outermost_heavy_atom_ang": 0.8, "binding_energy_eV": {"r²SCAN": 100.21, "RPBE": 100.22, "PBEsol": 100.31}, "shifts": [{"from": "free SiI4's Si bonded to 4 I", "eV": {"r²SCAN": -3.37, "RPBE": -3.27, "PBEsol": -3.09}, "initial-state_part_in_r²SCAN_eV": -1.41, "final-state_part_in_r²SCAN_eV": -1.96}], "in_r²SCAN": {"bader_charge_without_and_with_the_hole_e": [1.68, 0.99], "species'_gain_of_bader_electrons_with_the_hole": 1.35, "correction_for_the_hole's_images_already_included_eV": 0.0}}, {"line": "I 3d5/2", "atom": "I2", "which_is": "I, bonded to 3 Ru of the surface", "atoms_like_it_with_itself": 3, "bond_lengths_ang": {"surface Ru": [2.7, 2.74, 2.84]}, "height_over_the_clean_face's_outermost_heavy_atom_ang": 1.1, "binding_energy_eV": {"r²SCAN": 619.67, "RPBE": 619.76, "PBEsol": 619.78}, "shifts": [{"from": "free SiI4's I bonded to Si", "eV": {"r²SCAN": -1.64, "RPBE": -1.64, "PBEsol": -1.42}, "initial-state_part_in_r²SCAN_eV": 1.09, "final-state_part_in_r²SCAN_eV": -2.73}], "in_r²SCAN": {"bader_charge_without_and_with_the_hole_e": [-0.15, 0.1], "species'_gain_of_bader_electrons_with_the_hole": 0.84, "range_of_the_like_atoms'_initial-state_shifts_from_this_one_eV": [-0.17, 0.02], "correction_for_the_hole's_images_already_included_eV": 0.0}}, {"line": "I 3d5/2", "atom": "I3", "which_is": "I in ISi, bonded to Si", "atoms_like_it_with_itself": 1, "bond_lengths_ang": {"Si": [2.48]}, "height_over_the_clean_face's_outermost_heavy_atom_ang": 3.2, "binding_energy_eV": {"r²SCAN": 619.45, "RPBE": 619.54, "PBEsol": 619.54}, "shifts": [{"from": "free SiI4's I bonded to Si", "eV": {"r²SCAN": -1.85, "RPBE": -1.86, "PBEsol": -1.67}, "initial-state_part_in_r²SCAN_eV": 0.12, "final-state_part_in_r²SCAN_eV": -1.97}], "in_r²SCAN": {"bader_charge_without_and_with_the_hole_e": [-0.51, 0.03], "species'_gain_of_bader_electrons_with_the_hole": 0.89, "correction_for_the_hole's_images_already_included_eV": -0.06}}, {"line": "Ru 3d5/2", "atom": "Ru4", "which_is": "surface Ru bonded to O and 9 Ru, and to I of the species", "atoms_like_it_with_itself": 4, "bond_lengths_ang": {"O": [2.04], "Ru": "2.60 to 2.85", "species I": [2.79]}, "height_over_the_clean_face's_outermost_heavy_atom_ang": -1.1, "binding_energy_eV": {"r²SCAN": 280.02, "RPBE": 280.02, "PBEsol": 280.03}, "shifts": [{"from": "the substrate's own line", "eV": {"r²SCAN": 0.03, "RPBE": 0.03, "PBEsol": 0.04}, "initial-state_part_in_r²SCAN_eV": 0.11, "final-state_part_in_r²SCAN_eV": -0.08}], "in_r²SCAN": {"bader_charge_without_and_with_the_hole_e": [0.25, -0.06], "range_of_the_like_atoms'_initial-state_shifts_from_this_one_eV": [0.0, 0.11], "correction_for_the_hole's_images_already_included_eV": 0.0}}, {"line": "O 1s", "atom": "O5", "which_is": "surface O bonded to Ru, and to Si of the species", "atoms_like_it_with_itself": 1, "bond_lengths_ang": {"Ru": [2.08], "species Si": [1.6]}, "height_over_the_clean_face's_outermost_heavy_atom_ang": 0.9, "binding_energy_eV": {"r²SCAN": 529.34, "RPBE": 529.41, "PBEsol": 529.58}, "in_r²SCAN": {"bader_charge_without_and_with_the_hole_e": [-1.33, -0.86], "correction_for_the_hole's_images_already_included_eV": -0.01}}, {"line": "Ru 3d5/2", "atom": "Ru6", "which_is": "surface Ru bonded to 9 Ru, and to Si of the species", "atoms_like_it_with_itself": 1, "bond_lengths_ang": {"Ru": "2.58 to 2.75", "species Si": [2.31]}, "height_over_the_clean_face's_outermost_heavy_atom_ang": -1.2, "binding_energy_eV": {"r²SCAN": 279.77, "RPBE": 279.77, "PBEsol": 279.76}, "shifts": [{"from": "the substrate's own line", "eV": {"r²SCAN": -0.23, "RPBE": -0.22, "PBEsol": -0.24}, "initial-state_part_in_r²SCAN_eV": -0.28, "final-state_part_in_r²SCAN_eV": 0.05}], "in_r²SCAN": {"bader_charge_without_and_with_the_hole_e": [-0.26, -0.55], "correction_for_the_hole's_images_already_included_eV": 0.0}}, {"line": "Ru 3d5/2", "atom": "Ru7", "which_is": "surface Ru bonded to 9 Ru, and to I of the species", "atoms_like_it_with_itself": 5, "bond_lengths_ang": {"Ru": "2.57 to 2.74", "species I": [2.75]}, "height_over_the_clean_face's_outermost_heavy_atom_ang": -1.2, "binding_energy_eV": {"r²SCAN": 279.59, "RPBE": 279.62, "PBEsol": 279.64}, "shifts": [{"from": "the substrate's own line", "eV": {"r²SCAN": -0.4, "RPBE": -0.37, "PBEsol": -0.35}, "initial-state_part_in_r²SCAN_eV": -0.35, "final-state_part_in_r²SCAN_eV": -0.05}], "in_r²SCAN": {"bader_charge_without_and_with_the_hole_e": [0.03, -0.26], "range_of_the_like_atoms'_initial-state_shifts_from_this_one_eV": [-0.04, 0.19], "correction_for_the_hole's_images_already_included_eV": 0.0}}], "agreement_of_the_functionals": {"shifts_whose_sign_they_agree_on": 5, "shifts_whose_sign_they_disagree_on": 0, "other_shifts_within_0.1_eV_of_zero_in_one_or_more": 1, "their_mean_span": "0.13 eV, or 10% of the shifts' mean size"}, "clean_face's_top_atoms'_binding_energies_in_r²SCAN_eV": ["O bonded to 3 Ru, 0.0 Å deep: 530.12", "Ru bonded to O and 9 Ru, 1.1 Å deep: 280.10", "Ru bonded to 9 Ru, 1.2 Å deep: 279.49", "Ru bonded to 12 Ru, 3.2 Å deep: 280.20"], "structure": {"about": "In Å, with z along the outward normal. The atoms with lines are numbered, and the rest of the species and the slab's nearest atoms follow.", "cell_ang": [[10.788, 0.0, 0.0], [-5.394, 9.343, 0.0], [0.0, 0.0, 21.0]], "atoms": ["Si1 0.00 0.00 0.00", "I2 -3.17 1.81 0.28", "I3 0.33 0.68 2.36", "Ru4 1.99 -1.38 -1.90", "O5 -0.73 -1.42 0.02", "Ru6 0.66 0.89 -2.02", "Ru7 1.94 3.23 -2.03", "I 3.57 -0.80 0.33", "I 0.56 3.91 0.25", "O 1.92 -3.13 -0.84", "Ru -0.73 -1.43 -2.06", "Ru 0.63 4.05 -4.08", "Ru 0.66 -0.66 -4.08", "Ru 2.01 1.68 -4.10", "Ru 3.33 4.04 -4.06", "Ru -0.70 1.68 -4.09", "Ru 3.26 0.89 -1.95", "Ru 3.31 -0.63 -4.05", "Ru -0.70 3.28 -2.05", "Ru 4.69 -1.42 -2.03", "Ru -2.07 0.90 -2.02", "Ru 1.99 -2.98 -4.09", "Ru 0.57 5.56 -1.93", "Ru 4.67 3.37 -2.01", "Ru 3.41 5.55 -2.00", "Ru -3.38 3.24 -2.05", "Ru 3.37 -3.81 -2.02", "Ru -4.67 0.88 -1.94", "Ru 0.54 -3.83 -2.00", "O 4.65 1.81 -0.89", "O -3.33 -2.90 -0.86", "Ru -3.41 -1.35 -2.02"]}, "run_times": ["the ground state of a slab in VASP, in PBEsol and then RPBE and then r²SCAN (73 atoms): 2,119 s on 16 vCPUs (AMD EPYC).", "a core hole of a slab in VASP, in PBEsol and then RPBE and then r²SCAN, 7 runs (73 atoms): 1,153 to 2,699 s each on 16 vCPUs (AMD EPYC, Intel Xeon)."]}